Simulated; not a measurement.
{"formula": "K2Zn2Si8O19", "space_group": "C2", "property": "infrared spectrum", "method": {"name": "r²SCAN, from the harmonic vibrations at Γ and the Born charges", "program": "dft", "known_error": "In our tests of r²SCAN on 200 measured infrared and Raman lines of 41 crystals, half of the frequencies were within 1.6% and nine in ten within 7%, soft ones worst, but no intensity was compared with a measurement."}, "notes": ["By symmetry, the optical modes are 45A + 45B, seen in both Raman and infrared spectra.", "Only a few kinds of bond are examined in naming a mode's motion, so it may also stretch others.", "The lines are at their harmonic, transverse frequencies. Stability away from Γ wasn't calculated. Intensities are areas, averaged over directions and for a mole of the formula as it's written. A relative one has the largest as 100. Brackets give the direction of the field that is absorbed. Only the main shares of the kinetic energy are given.", "The remaining notes are on the crystal's structure and ground state.", "The gap in r²SCAN is typically 20 to 30% too narrow, by our tests."], "structure": {"cell": {"a": 13.776, "b": 5.075, "c": 12.457, "beta": 107.15}, "sites": [["K", "4c", 0.123, 0, 0.1475], ["Zn", "4c", 0.1997, 0.037, 0.9115], ["Si", "4c", 0.0029, 0.6689, 0.6667], ["Si", "4c", 0.073, 0.5286, 0.9246], ["Si", "4c", 0.1255, 0.18, 0.4263], ["Si", "4c", 0.2051, 0.9453, 0.6601], ["O", "2a", 0, 0.6294, 0], ["O", "4c", 0.0138, 0.6412, 0.7988], ["O", "4c", 0.0345, 0.3933, 0.3963], ["O", "4c", 0.0822, 0.8937, 0.3789], ["O", "4c", 0.0824, 0.2159, 0.9288], ["O", "4c", 0.1075, 0.7524, 0.6447], ["O", "4c", 0.1771, 0.1647, 0.5601], ["O", "4c", 0.1821, 0.6781, 0.9661], ["O", "4c", 0.2061, 0.2558, 0.3603], ["O", "4c", 0.244, 0.072, 0.7816]], "relaxed_in": "r²SCAN", "starting_structure": "a calculated one from the Materials Project"}, "values": {"infrared_active_lines": 90, "strongest_line_cm-1": 1069, "its_intensity_km_per_mol": 3631, "total_intensity_km_per_mol": 22277, "highest_polar_longitudinal_frequency_cm-1": 1232, "lines": [{"frequency_cm-1": 52, "symmetry": "B (⊥ b)", "relative_intensity": 0, "raman_active": true, "kinetic_energy": "O 77%, Si 20%"}, {"frequency_cm-1": 67, "symmetry": "A (∥ b)", "relative_intensity": 0, "raman_active": true, "kinetic_energy": "O 57%, Si 20%"}, {"frequency_cm-1": 70, "symmetry": "A (∥ b)", "relative_intensity": 0, "raman_active": true, "kinetic_energy": "O 65%, Si 23%"}, {"frequency_cm-1": 71, "symmetry": "B (⊥ b)", "relative_intensity": 0, "raman_active": true, "kinetic_energy": "O 54%, Si 27%, Zn 16%"}, {"frequency_cm-1": 85, "symmetry": "A (∥ b)", "relative_intensity": 0, "raman_active": true, "kinetic_energy": "O 64%, Si 19%"}, {"frequency_cm-1": 95, "symmetry": "B (⊥ b)", "relative_intensity": 0, "raman_active": true, "kinetic_energy": "K 75%"}, {"frequency_cm-1": 104, "symmetry": "A (∥ b)", "relative_intensity": 0, "raman_active": true, "kinetic_energy": "K 75%"}, {"frequency_cm-1": 107, "symmetry": "B (⊥ b)", "relative_intensity": 0, "raman_active": true, "kinetic_energy": "O 66%, Zn 16%"}, {"frequency_cm-1": 113, "symmetry": "A (∥ b)", "relative_intensity": 0, "raman_active": true, "kinetic_energy": "K 41%, O 29%, Zn 25%"}, {"frequency_cm-1": 119, "symmetry": "B (⊥ b)", "relative_intensity": 0, "raman_active": true, "kinetic_energy": "K 73%"}, {"frequency_cm-1": 122, "symmetry": "A (∥ b)", "relative_intensity": 0, "raman_active": true, "kinetic_energy": "O 40%, K 33%, Zn 17%"}, {"frequency_cm-1": 123, "symmetry": "B (⊥ b)", "relative_intensity": 2, "raman_active": true, "kinetic_energy": "K 57%, O 31%"}, {"frequency_cm-1": 128, "symmetry": "A (∥ b)", "relative_intensity": 1, "raman_active": true, "kinetic_energy": "K 50%, O 29%, Zn 18%"}, {"frequency_cm-1": 138, "symmetry": "A (∥ b)", "relative_intensity": 0, "raman_active": true, "kinetic_energy": "O 68%, Si 22%"}, {"frequency_cm-1": 139, "symmetry": "B (⊥ b)", "relative_intensity": 1, "raman_active": true, "kinetic_energy": "K 41%, O 35%"}, {"frequency_cm-1": 144, "symmetry": "A (∥ b)", "relative_intensity": 0, "raman_active": true, "kinetic_energy": "O 54%, K 27%"}, {"frequency_cm-1": 146, "symmetry": "B (⊥ b)", "relative_intensity": 1, "raman_active": true, "kinetic_energy": "O 63%, Zn 21%"}, {"frequency_cm-1": 158, "symmetry": "A (∥ b)", "relative_intensity": 0, "raman_active": true, "kinetic_energy": "O 40%, Zn 33%, K 21%"}, {"frequency_cm-1": 162, "symmetry": "B (⊥ b)", "relative_intensity": 0, "raman_active": true, "kinetic_energy": "O 49%, Zn 39%"}, {"frequency_cm-1": 171, "symmetry": "B (⊥ b)", "relative_intensity": 0, "raman_active": true, "kinetic_energy": "O 74%, Si 18%"}, {"frequency_cm-1": 175, "symmetry": "A (∥ b)", "relative_intensity": 0, "raman_active": true, "kinetic_energy": "O 46%, Zn 38%"}, {"frequency_cm-1": 190, "symmetry": "A (∥ b)", "relative_intensity": 0, "raman_active": true, "kinetic_energy": "O 78%"}, {"frequency_cm-1": 195, "symmetry": "B (⊥ b)", "relative_intensity": 0, "raman_active": true, "kinetic_energy": "O 64%, Zn 24%"}, {"frequency_cm-1": 203, "symmetry": "A (∥ b)", "relative_intensity": 3, "raman_active": true, "kinetic_energy": "O 55%, Zn 30%"}, {"frequency_cm-1": 204, "symmetry": "B (⊥ b)", "relative_intensity": 2, "raman_active": true, "kinetic_energy": "O 58%, Zn 32%"}, {"frequency_cm-1": 223, "symmetry": "B (⊥ b)", "relative_intensity": 1, "raman_active": true, "kinetic_energy": "O 73%, Si 17%"}, {"frequency_cm-1": 231, "symmetry": "A (∥ b)", "relative_intensity": 1, "raman_active": true, "kinetic_energy": "O 68%, Si 18%"}, {"frequency_cm-1": 249, "symmetry": "B (⊥ b)", "relative_intensity": 0, "raman_active": true, "kinetic_energy": "O 84%"}, {"frequency_cm-1": 255, "symmetry": "A (∥ b)", "relative_intensity": 0, "raman_active": true, "kinetic_energy": "O 94%"}, {"frequency_cm-1": 262, "symmetry": "B (⊥ b)", "relative_intensity": 4, "raman_active": true, "kinetic_energy": "O 71%"}, {"frequency_cm-1": 275, "symmetry": "A (∥ b)", "relative_intensity": 0, "raman_active": true, "kinetic_energy": "O 78%, Si 15%"}, {"frequency_cm-1": 279, "symmetry": "B (⊥ b)", "relative_intensity": 0, "raman_active": true, "kinetic_energy": "O 75%, Si 19%"}, {"frequency_cm-1": 303, "symmetry": "B (⊥ b)", "relative_intensity": 0, "raman_active": true, "kinetic_energy": "O 71%, Si 17%"}, {"frequency_cm-1": 305, "symmetry": "A (∥ b)", "relative_intensity": 2, "raman_active": true, "kinetic_energy": "O 74%, Si 24%"}, {"frequency_cm-1": 315, "symmetry": "B (⊥ b)", "relative_intensity": 0, "raman_active": true, "kinetic_energy": "O 74%, Si 22%"}, {"frequency_cm-1": 318, "symmetry": "A (∥ b)", "relative_intensity": 0, "raman_active": true, "kinetic_energy": "O 69%, Si 28%"}, {"frequency_cm-1": 338, "symmetry": "B (⊥ b)", "relative_intensity": 2, "raman_active": true, "kinetic_energy": "O 79%, Si 18%"}, {"frequency_cm-1": 353, "symmetry": "A (∥ b)", "relative_intensity": 0, "raman_active": true, "kinetic_energy": "O 73%, Si 17%"}, {"frequency_cm-1": 365, "symmetry": "A (∥ b)", "relative_intensity": 0, "raman_active": true, "kinetic_energy": "O 62%, Si 35%"}, {"frequency_cm-1": 371, "symmetry": "B (⊥ b)", "relative_intensity": 0, "raman_active": true, "kinetic_energy": "O 81%, Si 17%"}, {"frequency_cm-1": 377, "symmetry": "A (∥ b)", "relative_intensity": 3, "raman_active": true, "kinetic_energy": "O 77%, Si 22%"}, {"frequency_cm-1": 399, "symmetry": "A (∥ b)", "relative_intensity": 1, "raman_active": true, "kinetic_energy": "O 72%, Si 26%"}, {"frequency_cm-1": 402, "symmetry": "B (⊥ b)", "relative_intensity": 9, "raman_active": true, "kinetic_energy": "O 81%, Si 18%"}, {"frequency_cm-1": 407, "symmetry": "B (⊥ b)", "relative_intensity": 0, "raman_active": true, "kinetic_energy": "O 81%, Si 18%"}, {"frequency_cm-1": 415, "symmetry": "A (∥ b)", "relative_intensity": 2, "raman_active": true, "kinetic_energy": "O 81%, Si 18%"}, {"frequency_cm-1": 420, "symmetry": "B (⊥ b)", "relative_intensity": 27, "raman_active": true, "kinetic_energy": "O 62%, Si 38%"}, {"frequency_cm-1": 422, "symmetry": "A (∥ b)", "relative_intensity": 11, "raman_active": true, "kinetic_energy": "O 67%, Si 33%"}, {"frequency_cm-1": 431, "symmetry": "A (∥ b)", "relative_intensity": 3, "raman_active": true, "kinetic_energy": "O 80%, Si 20%"}, {"frequency_cm-1": 437, "symmetry": "B (⊥ b)", "relative_intensity": 2, "raman_active": true, "kinetic_energy": "O 75%, Si 22%"}, {"frequency_cm-1": 443, "symmetry": "B (⊥ b)", "relative_intensity": 19, "raman_active": true, "kinetic_energy": "O 79%, Si 20%"}, {"frequency_cm-1": 468, "symmetry": "A (∥ b)", "relative_intensity": 0, "raman_active": true, "kinetic_energy": "O 96%"}, {"frequency_cm-1": 476, "symmetry": "B (⊥ b)", "relative_intensity": 4, "raman_active": true, "kinetic_energy": "O 75%, Si 20%"}, {"frequency_cm-1": 478, "symmetry": "A (∥ b)", "relative_intensity": 0, "raman_active": true, "kinetic_energy": "O 81%"}, {"frequency_cm-1": 500, "symmetry": "B (⊥ b)", "relative_intensity": 9, "raman_active": true, "kinetic_energy": "O 75%, Si 22%"}, {"frequency_cm-1": 510, "symmetry": "B (⊥ b)", "relative_intensity": 6, "raman_active": true, "kinetic_energy": "O 66%, Si 29%"}, {"frequency_cm-1": 512, "symmetry": "A (∥ b)", "relative_intensity": 11, "raman_active": true, "kinetic_energy": "O 75%, Si 21%"}, {"frequency_cm-1": 523, "symmetry": "A (∥ b)", "relative_intensity": 0, "raman_active": true, "kinetic_energy": "O 77%, Si 20%"}, {"frequency_cm-1": 529, "symmetry": "B (⊥ b)", "relative_intensity": 9, "raman_active": true, "kinetic_energy": "O 64%, Si 33%"}, {"frequency_cm-1": 552, "symmetry": "B (⊥ b)", "relative_intensity": 6, "raman_active": true, "kinetic_energy": "O 78%, Si 20%"}, {"frequency_cm-1": 562, "symmetry": "A (∥ b)", "relative_intensity": 0, "raman_active": true, "kinetic_energy": "O 75%, Si 21%"}, {"frequency_cm-1": 635, "symmetry": "A (∥ b)", "relative_intensity": 4, "raman_active": true, "kinetic_energy": "O 54%, Si 45%"}, {"frequency_cm-1": 645, "symmetry": "B (⊥ b)", "relative_intensity": 0, "raman_active": true, "kinetic_energy": "Si 57%, O 43%"}, {"frequency_cm-1": 664, "symmetry": "B (⊥ b)", "relative_intensity": 4, "raman_active": true, "kinetic_energy": "Si 68%, O 31%"}, {"frequency_cm-1": 671, "symmetry": "A (∥ b)", "relative_intensity": 1, "raman_active": true, "kinetic_energy": "Si 70%, O 30%"}, {"frequency_cm-1": 703, "symmetry": "A (∥ b)", "relative_intensity": 1, "raman_active": true, "kinetic_energy": "Si 79%, O 21%"}, {"frequency_cm-1": 730, "symmetry": "B (⊥ b)", "relative_intensity": 0, "raman_active": true, "kinetic_energy": "Si 80%, O 20%"}, {"frequency_cm-1": 756, "symmetry": "A (∥ b)", "relative_intensity": 2, "raman_active": true, "kinetic_energy": "Si 88%"}, {"frequency_cm-1": 778, "symmetry": "A (∥ b)", "relative_intensity": 10, "raman_active": true, "kinetic_energy": "Si 83%, O 17%", "motion": "stretches Si–O"}, {"frequency_cm-1": 780, "symmetry": "B (⊥ b)", "relative_intensity": 6, "raman_active": true, "kinetic_energy": "Si 87%", "motion": "stretches Si–O"}, {"frequency_cm-1": 792, "symmetry": "B (⊥ b)", "relative_intensity": 2, "raman_active": true, "kinetic_energy": "Si 79%, O 21%", "motion": "stretches Si–O"}, {"frequency_cm-1": 806, "symmetry": "A (∥ b)", "relative_intensity": 0, "raman_active": true, "kinetic_energy": "Si 78%, O 22%", "motion": "stretches Si–O"}, {"frequency_cm-1": 894, "symmetry": "B (⊥ b)", "relative_intensity": 32, "raman_active": true, "kinetic_energy": "O 68%, Si 32%", "motion": "stretches Si–O"}, {"frequency_cm-1": 939, "symmetry": "A (∥ b)", "relative_intensity": 2, "raman_active": true, "kinetic_energy": "O 62%, Si 38%", "motion": "stretches Si–O"}, {"frequency_cm-1": 999, "symmetry": "B (⊥ b)", "relative_intensity": 24, "raman_active": true, "kinetic_energy": "O 75%, Si 25%", "motion": "stretches Si–O"}, {"frequency_cm-1": 1005, "symmetry": "B (⊥ b)", "relative_intensity": 44, "raman_active": true, "kinetic_energy": "O 67%, Si 33%", "motion": "stretches Si–O"}, {"frequency_cm-1": 1006, "symmetry": "A (∥ b)", "relative_intensity": 38, "raman_active": true, "kinetic_energy": "O 61%, Si 39%", "motion": "stretches Si–O"}, {"frequency_cm-1": 1040, "symmetry": "B (⊥ b)", "relative_intensity": 29, "raman_active": true, "kinetic_energy": "O 65%, Si 35%", "motion": "stretches Si–O"}, {"frequency_cm-1": 1046, "symmetry": "A (∥ b)", "relative_intensity": 12, "raman_active": true, "kinetic_energy": "O 71%, Si 29%", "motion": "stretches Si–O"}, {"frequency_cm-1": 1063, "symmetry": "A (∥ b)", "relative_intensity": 24, "raman_active": true, "kinetic_energy": "O 74%, Si 26%", "motion": "stretches Si–O"}, {"frequency_cm-1": 1068, "symmetry": "A (∥ b)", "relative_intensity": 0, "raman_active": true, "kinetic_energy": "O 78%, Si 22%", "motion": "stretches Si–O"}, {"frequency_cm-1": 1069, "symmetry": "B (⊥ b)", "relative_intensity": 100, "raman_active": true, "kinetic_energy": "O 76%, Si 24%", "motion": "stretches Si–O"}, {"frequency_cm-1": 1084, "symmetry": "B (⊥ b)", "relative_intensity": 2, "raman_active": true, "kinetic_energy": "O 77%, Si 23%", "motion": "stretches Si–O"}, {"frequency_cm-1": 1085, "symmetry": "A (∥ b)", "relative_intensity": 53, "raman_active": true, "kinetic_energy": "O 78%, Si 22%", "motion": "stretches Si–O"}, {"frequency_cm-1": 1105, "symmetry": "B (⊥ b)", "relative_intensity": 44, "raman_active": true, "kinetic_energy": "O 79%, Si 21%", "motion": "stretches Si–O"}, {"frequency_cm-1": 1141, "symmetry": "A (∥ b)", "relative_intensity": 1, "raman_active": true, "kinetic_energy": "O 80%, Si 20%", "motion": "stretches Si–O"}, {"frequency_cm-1": 1141, "symmetry": "B (⊥ b)", "relative_intensity": 2, "raman_active": true, "kinetic_energy": "O 79%, Si 21%", "motion": "stretches Si–O"}, {"frequency_cm-1": 1167, "symmetry": "B (⊥ b)", "relative_intensity": 0, "raman_active": true, "kinetic_energy": "O 86%", "motion": "stretches Si–O"}, {"frequency_cm-1": 1181, "symmetry": "A (∥ b)", "relative_intensity": 3, "raman_active": true, "kinetic_energy": "O 85%", "motion": "stretches Si–O"}, {"frequency_cm-1": 1188, "symmetry": "A (∥ b)", "relative_intensity": 1, "raman_active": true, "kinetic_energy": "O 76%, Si 24%", "motion": "stretches Si–O"}, {"frequency_cm-1": 1193, "symmetry": "B (⊥ b)", "relative_intensity": 17, "raman_active": true, "kinetic_energy": "O 79%, Si 21%", "motion": "stretches Si–O"}]}, "ground_state": {"method": "r²SCAN", "program": "dft", "energy_above_hull_meV_per_atom": 0, "magnetic_order": "none"}, "notes_on_the_results": {"notes": ["The Born charges, as means over directions and each element's atoms, are 1.20 for K, 1.98 for Zn, 3.32 for Si and −1.73 for O. A line's dipole needn't follow from the mean Born charges, since their principal values run from −3.05 to −1.04 for O."]}, "run_times": {"this_property": ["r²SCAN DFPT Γ-point phonons, permittivity and Born charges with their ground state (31 atoms, 30 k-points, further k-points of its own for the field's response): 5.5 min on 16 vCPUs (Intel Xeon)."]}}